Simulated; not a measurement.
{"formula": "ZnMoO4", "space_group": "P2/c", "property": "band gap", "method": {"name": "HSE06, without phonons or spin–orbit coupling, but for the values that name the coupling", "program": "dft", "known_error": "In our tests on 25 oxides of early transition metals to which it gave 2 to 4 eV, HSE06 missed the measured gap, mostly an edge of absorption, by 0.4 eV on average, and was usually too wide."}, "notes": ["HSE06's band edges were sought on its k-mesh, at points where the ground state's bands lie at or near their edges, and where its own levels pointed to a narrower gap. So a place that symmetry doesn't fix is usually taken from those bands, and is only rough.", "Coordinates of k are in the reciprocal axes of the conventional cell."], "values": {"band_gap_eV": 3.56, "gap_type": "indirect, but nearly direct", "valence_top_at": "near k = (0.03, 0.1, −0.25)", "conduction_bottom_at": "zone-boundary point k = (0, 0.5, 0)", "least_direct_gap_eV": 3.57, "least_direct_gap_at": "zone-boundary point k = (0, 0.5, 0)", "band_gap_with_spin_orbit_eV": 3.55}, "measured": ["The measured optical gap is 3.17 eV, at an unstated temperature, by optical absorption, on a powder of microcrystals, taken here to be of the form with space group P2/c (Cavalcante et al., Polyhedron, 2013).", "A measured optical gap includes the effect of vibrations, which usually narrow it, by as much as 1 eV in the widest gaps. The exciton's binding lowers it too, and only some calculations include that. It can lie above a calculated one where the gap is indirect or forbidden, or where it is read from a Tauc plot, which depends on the kind of transition that is assumed.", "Measured: band gap 3.17 eV (powder, diffuse reflectance).", "Measured: band gap 3.22 eV (wolframite)."], "structure": {"cell": {"a": 4.677, "b": 5.742, "c": 4.869, "beta": 90.13}, "sites": [["Zn", "2e", 0, 0.1873, 0.25], ["Mo", "2f", 0.5, 0.6898, 0.25], ["O", "4g", 0.2444, 0.1232, 0.5942], ["O", "4g", 0.2825, 0.3946, 0.0598]], "relaxed_in": "r²SCAN", "starting_structure": "a calculated one from the Materials Project"}, "ground_state": {"method": "r²SCAN", "program": "dft", "energy_above_hull_meV_per_atom": 0, "band_gap_eV": 2.53, "magnetic_order": "none"}, "notes_on_the_results": {"notes": ["The gap with spin–orbit coupling is HSE06's, less the 0.01 eV that the coupling takes from the gap in r²SCAN on this structure."]}, "run_times": {"this_property": ["HSE06 single point with band energies (12 atoms, 72 k-points, bands at 3 k-points): 33 s on 16 vCPUs (AMD EPYC).", "r²SCAN+SOC single point with band energies (12 atoms, 72 k-points, with a search for the band edges): 3.0 min on 16 vCPUs (Intel Xeon).", "Together these used 58 vCPU-minutes.", "Of these, the runs added for a study of the band edges with spin–orbit coupling used 49 vCPU-minutes."]}}